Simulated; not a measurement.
{"formula": "FrLiAm2O4", "space_group": "Cmcm", "property": "magnetic ground state among collinear orders", "method": {"name": "r²SCAN", "program": "dft", "known_error": "On compounds of Ce, Yb and the actinides in our tests, it told rightly whether a magnet has a net moment or is an antiferromagnet in 29 of 41, and gave moments to 30 of 43 that have no magnetic order."}, "notes": ["The moments are spins alone, and a site's is that within a sphere whose radius is about 0.4 of its atom's shortest bond.", "A label such as O1 counts that element's sites, in the structure's order.", "The values with spin–orbit coupling rest on a further run, with no atom moved and the spins started along c. All the others leave it out.", "The polarisation is averaged over about 0.1 eV.", "Nearly all the compounds of Am and Fr from which the hull is built are copies of like elements' compounds, so a missing competing phase is likelier than usual.", "A partly filled 5f shell has several states in r²SCAN, and a calculation can end in one that is up to 0.1 eV per atom above the lowest, with another gap and another ranking of the magnetic orders. In our tests, r²SCAN's volumes for metals with moments on americium ran from 4 to 15% too large. In our tests against measurement, r²SCAN bound trivalent americium too weakly, by about 0.8 eV for each Am atom, and tetravalent by 0.4. So it can make americium divalent where it really isn't.", "The moments on americium are the spins alone, without the orbital moment. In trivalent americium, the usual kind, the orbital moment cancels the spin, so americium may really have no moment.", "Without a U, r²SCAN can turn an insulating oxide or halide with moments into a metal.", "r²SCAN can give a metal moments that are too large, or that the real one lacks, and can choose the wrong order."], "caution": "Some of these results are doubtful; see the notes after them.", "structure": {"cell": {"a": 3.639, "b": 12.317, "c": 11.917}, "sites": [["Fr", "4c", 0, 0.1002, 0.25], ["Li", "4c", 0, 0.8209, 0.25], ["Am", "8f", 0, 0.3682, 0.0551], ["O", "4a", 0, 0, 0], ["O", "4c", 0, 0.3856, 0.25], ["O", "8f", 0, 0.2387, 0.5955]], "relaxed_in": "r²SCAN", "starting_structure": "a guess, made by putting other elements into another crystal's structure, with its cell estimated from like compounds, by learned potentials and a fit to DFT's volumes"}, "values": {"magnetic_order": "ferromagnetic", "kind_of_order_is_decided_in_this_method": true, "net_moment_μB_per_formula_unit": 12.0, "magnetisation_T": 1.05, "site_moments_μB": {"Am": 5.38, "O1": -0.1, "O2": -0.04, "O3": -0.08}, "spin_polarisation_at_fermi_level_percent": 100, "whole_band_gap_of_the_insulating_spin_eV": 4.3, "with_spin_orbit": {"sizes_of_spin_moments_μB": {"Am": 5.18}, "net_spin_moment_μB_per_formula_unit": 11.67}, "without_it_on_the_same_k_points": {"sizes_of_spin_moments_μB": {"Am": 5.38}, "net_spin_moment_μB_per_formula_unit": 12.0}, "list_of_orders": [{"order": "parallel spins", "energy_meV_per_magnetic_atom": 0}, {"order": "spins opposed in none of the Am–Am pairs at 3.50 Å, none at 3.68 Å, all at 4.65 Å and none at 5.05 Å", "energy_meV_per_magnetic_atom": 5.0}, {"order": "spins opposed in none of the Am–Am pairs at 3.50 Å, all at 3.68 Å, none at 4.65 Å and none at 5.05 Å", "energy_meV_per_magnetic_atom": 17.9}, {"order": "spins opposed in none of the Am–Am pairs at 3.50 Å, all at 3.68 Å, all at 4.65 Å and none at 5.05 Å", "energy_meV_per_magnetic_atom": 20}, {"order": "spins opposed in all of the Am–Am pairs at 3.50 Å, none at 3.68 Å, all at 4.65 Å and all at 5.05 Å", "energy_meV_per_magnetic_atom": 34}]}, "ground_state": {"method": "r²SCAN", "program": "dft", "energy_above_hull_meV_per_atom": 0}, "notes_on_the_results": {"notes": ["By their coarse meshes of k-points, the list's energies can be several meV off.", "The pairs that O bridges at over 140° are Am–O–Am at 4.65 Å (169°) and 5.05 Å (180°).", "This is the lowest state found from 13 collinear starts. The list's distances and energies, per Am, are from rougher runs with fewer k-points, on the structure relaxed from parallel spins. With the full k-points, and relaxed only where that promised a gain, the best other state lies 4.8 meV per Am higher. The list leaves out further states, from +32 up.", "It is a half-metal, with its gap in the minority spin. DFT can miss strong correlation in the 5f bands of americium, so the real states at the Fermi level may be quite different."]}}